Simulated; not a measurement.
{"formula": "Ba6Te5Se", "space_group": "C2/m", "property": "electronic permittivity and Born charges", "method": {"name": "HSE06 perturbation theory, with the ions held, on the structure from r²SCAN+rVV10", "program": "dft", "known_error": "In our tests of HSE06 on 19 crystals without moments, the electronic permittivity was typically 2% from the measured one, and at worst 35% too low."}, "notes": ["The indices and the reflectance, at normal incidence, hold well below the gap and above the vibrations, and the polarisability is by Clausius and Mossotti's relation. A single permittivity is a mean over directions, and the single index and the reflectance follow from the mean electronic permittivity. The principal indices are listed lowest first, and the birefringence is their spread.", "Tensors have x along a and y in the plane of a and b, and a Born tensor is that of the atom at its site's listed position, with a row for each direction of the field. An element's sites are numbered in the structure's order.", "The structure's stability wasn't tested in HSE06.", "The values leave out spin–orbit coupling.", "The remaining notes are on the crystal's structure and ground state.", "The gap in r²SCAN+rVV10 is typically 20 to 30% too narrow, by our tests.", "With spin–orbit coupling a gap in r²SCAN+rVV10 is usually too narrow, so it needn't be nearer the real one than the gap without."], "caution": "Some of these results are doubtful; see the notes after them.", "values": {"electronic_permittivity": 5.2, "refractive_index": 2.28, "principal_refractive_indices": [2.28, 2.28, 2.28], "birefringence": 0.001, "reflectance_below_the_gap": 0.152, "electronic_polarisability_Å3_per_formula_unit": 70.1, "electronic_permittivity_tensor": [[5.2, 0, 0], [0, 5.2, 0], [0, 0, 5.2]], "born_charges_e": [{"site": "Ba1", "mean": 2.52, "tensor": [[2.49, 0, 0.03], [0, 2.55, 0], [0.03, 0, 2.51]]}, {"site": "Ba2", "mean": 2.52, "tensor": [[2.54, 0.03, -0.01], [0.02, 2.51, 0.02], [-0.01, 0.02, 2.53]]}, {"site": "Te1", "mean": -2.49, "tensor": [[-2.49, 0, -0.06], [0, -2.49, 0], [-0.06, 0, -2.5]]}, {"site": "Te2", "mean": -2.49, "tensor": [[-2.49, 0, 0.03], [0, -2.49, 0], [0.03, 0, -2.5]]}, {"site": "Te3", "mean": -2.5, "tensor": [[-2.51, 0, 0], [0, -2.51, 0], [0, 0, -2.47]]}, {"site": "Se", "mean": -2.66, "tensor": [[-2.66, 0, 0], [0, -2.65, 0], [0, 0, -2.68]]}]}, "structure": {"cell": {"a": 8.513, "b": 14.741, "c": 8.51, "beta": 109.49}, "sites": [["Ba", "4i", 0.2583, 0, 0.745], ["Ba", "8j", 0.2434, 0.3381, 0.7448], ["Te", "2a", 0, 0, 0], ["Te", "4g", 0, 0.3308, 0], ["Te", "4h", 0, 0.1664, 0.5], ["Se", "2d", 0, 0.5, 0.5]], "relaxed_in": "r²SCAN+rVV10", "starting_structure": "a calculated one from the Alexandria database"}, "ground_state": {"method": "r²SCAN+rVV10", "program": "dft", "energy_above_hull_meV_per_atom": 9, "magnetic_order": "none"}, "notes_on_the_results": {"notes": ["Those differ slightly, which adds to the error of any difference between the runs, and can by itself fail a check.", "The field's first k-mesh was too coarse, so HSE06's response is from a finer one."]}, "run_times": {"this_property": ["HSE06 single point (12 atoms, 8 k-points): 17 s on 16 vCPUs (AMD EPYC).", "HSE06 DFPT permittivity and Born charges with their ground state (12 atoms, 8 k-points): 7.9 min on 32 vCPUs (AMD EPYC).", "r²SCAN DFPT permittivity and Born charges with their ground state (12 atoms, 8 k-points): 78 s on 16 vCPUs (AMD EPYC).", "r²SCAN DFPT permittivity and Born charges with their ground state (12 atoms, 36 k-points, further k-points of its own for the field's response): 55 s on 16 vCPUs (AMD EPYC).", "HSE06 DFPT permittivity and Born charges with their ground state (12 atoms, 36 k-points, further k-points of its own for the field's response): 3.6 min on 32 vCPUs (AMD EPYC).", "Together these used 6.8 vCPU-hours."]}}